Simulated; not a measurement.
{"formula": "RbThBS4", "space_group": "P2_1/m", "property": "relaxed structure and formation energy", "method": {"name": "r²SCAN", "program": "our DFT code", "known_error": "On compounds other than oxides and halides in our tests, it missed measured formation enthalpies by 0.06 eV per atom and volumes by 1.6% on average. Its competing phases and elements may have used any of our builds. Put on one zero, their energies agreed within 0.13 meV per atom in nine of ten, but about one magnetic run in fifty ended in another state."}, "notes": ["The values with spin–orbit coupling rest on a further run, with no atom moved. All the others leave it out. In our tests on ThN and ThTe, the coupling raised the formation energy by 0.01 eV per atom in our DFT code, but by 0.06 and 0.03 in VASP.", "The hull is built from a list of measured and predicted phases of these elements, in the same method. Most of those were relaxed by a learned potential and then loosely by DFT, which in a few left the potential's cell as it was.", "In our tests the cohesive energies of Th to Cm missed by up to 1 eV per atom.", "A label such as S1 counts that element's sites, in the structure's order.", "Our list of phases has no other structure of this formula, so none was compared.", "Thorium has no stable isotope, so this crystal is radioactive.", "The gap in r²SCAN is typically 20 to 30% too narrow, by our tests."], "structure": {"cell": {"a": 6.159, "b": 6.425, "c": 9.112, "beta": 109.33}, "sites": [["Rb", "2e", 0.2228, 0.25, 0.4353], ["Th", "2e", 0.2609, 0.25, 0.9484], ["B", "2e", 0.6969, 0.25, 0.825], ["S", "2e", 0.8784, 0.25, 0.0491], ["S", "2e", 0.8769, 0.25, 0.688], ["S", "4f", 0.5018, 0.5074, 0.2119]], "relaxed_in": "r²SCAN", "before_relaxation": {"source": "a calculated one from the Alexandria database", "space_group": "P2_1/m", "cell": {"a": 6.174, "b": 6.421, "c": 9.202, "beta": 108.46}, "sites": [["Rb", "2e", 0.2215, 0.25, 0.436], ["Th", "2e", 0.2617, 0.25, 0.9489], ["B", "2e", 0.7011, 0.25, 0.8278], ["S", "2e", 0.8765, 0.25, 0.0481], ["S", "2e", 0.8838, 0.25, 0.6922], ["S", "4f", 0.4969, 0.5074, 0.2089]]}}, "values": {"formation_energy_eV_per_atom": -1.562, "energy_above_hull_meV_per_atom": 15, "cohesive_energy_eV_per_atom": 5.09, "band_gap_eV": 2.73, "gap_is_direct": false, "least_direct_gap_eV": 2.86, "density_g_per_cm3": 4.46, "volume_Å3_per_atom": 24.3, "magnetic_order": "none", "formation_energy_with_spin_orbit_eV_per_atom": -1.561, "band_gap_with_spin_orbit_eV": 2.71, "least_direct_gap_with_spin_orbit_eV": 2.85, "dimensions_of_bonding": 3, "is_polar": false, "nearest_neighbours_Å": {"B–S": 1.92, "Th–S": 2.74, "Rb–S": 3.39}, "neighbours": {"Rb": "9 S at 3.39 to 3.92 Å [2 more S at 4.54 Å]", "Th": "8 S (6 at 2.74 to 2.89 and 2 at 3.33 Å) [1 more S at 3.60 Å]", "B": "4 S (1 at 1.92, 2 at 1.94 and 1 at 1.98 Å)", "S1": "1 B at 1.98 Å, 3 Th (1 at 2.80 and 2 at 3.33 Å) and 1 Rb at 3.46 Å", "S2": "1 B at 1.92 Å, 1 Th at 2.74 Å and 4 Rb (2 at 3.39, 1 at 3.62 and 1 at 3.92 Å)", "S3": "1 B at 1.94 Å, 2 Th at 2.85 and 2.89 Å and 2 Rb at 3.47 and 3.49 Å"}, "shortest_distances_of_other_pairs_Å": {"Th–B": 3.24, "Rb–B": 3.78}, "lowest_mixture_of_other_formulas": [{"formula": "RbBS2", "space_group": "R-3c", "share_of_atoms": 0.571, "formation_energy_eV_per_atom": -1.023, "structure_is_from": "the Materials Project"}, {"formula": "ThS2", "space_group": "Fm-3m", "share_of_atoms": 0.429, "formation_energy_eV_per_atom": -2.315, "structure_is_from": "Alexandria"}], "energy_above_that_mixture_meV_per_atom": 15}, "notes_on_the_results": {"notes": ["DFT reaches this structure both by itself and after a learned potential has taken the relaxation's first steps. No distortion of lower symmetry was looked for, except any that an order of spins or orbitals brings, so the crystal may be unstable against one.", "Through its 8 S, Th shares edges with 4 Th and 4 B, and corners with 2 Th. Through its 4 S, B shares edges with 4 Th. That count leaves out Rb.", "The formation energy is relative to bcc Rb, fcc Th, α-rhombohedral B and orthorhombic S₈.", "The ThS₂ in the mixture lies 13 meV per atom below a measured form, which is in space group Pnma (COD 7222862).", "No moments survive from a start with parallel spins.", "The band gap is indirect, from Γ to a point near k = (0.38, 0, −0.2). The least direct gap lies at a point near k = (0.22, 0, −0.08). Here k is in the reciprocal axes of the conventional cell."]}, "run_times": {"relaxation_and_ground_state": ["The learned potential PET-MAD, first guess at the structure, which DFT may not use (14 atoms): 18 s on 4 vCPUs (AMD EPYC).", "Our DFT code, r²SCAN single point, 3 runs (14 atoms, 24 k-points): from 14 s to 24 s (spin-polarised) on 4 vCPUs (Intel Xeon), summing to 56 s.", "Our DFT code, r²SCAN single point (14 atoms, 120 k-points): 10 s on 16 vCPUs (Intel Xeon).", "Our DFT code, r²SCAN relaxation, 2 runs (14 atoms, 24 k-points): 23 s (5 steps) and 31 s (8 steps) on 4 vCPUs (Intel Xeon).", "Our DFT code, r²SCAN single point with band energies (14 atoms, 30 k-points, bands at 75 k-points): 14 s on 16 vCPUs (Intel Xeon).", "Our DFT code, r²SCAN single point with band energies, 2 runs (14 atoms, 30 k-points): 18 s (bands at 10 k-points) and 27 s (bands at 25 k-points) on 4 vCPUs (Intel Xeon).", "Our DFT code, r²SCAN+SOC single point with band energies (14 atoms, 24 k-points, bands at 13 k-points): 16 s on 16 vCPUs (Intel Xeon).", "Together these used 22 vCPU-minutes."]}}